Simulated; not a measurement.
{"step": "Si• + H₂S → Si–SH + H", "site": "a dangling bond on Si, backed by three Si", "place": "0.7 Å into the Si from interface 2, the lower (001) face of Si under HfO₂", "stack": "HfO₂ on Si(001)", "series": ["a molecule that passivates one dangling bond and frees an H atom (at H124, a dangling bond on Si, backed by three Si) in a stack of HfO₂ on Si(001), by the molecule", "the step X• + H₂S → X–SH + H (X is the site's own atom), at the dangling bonds in a stack of HfO₂ on Si(001)"], "model": "The clean cell has 237 atoms and is 10.9 × 10.9 Å in the plane. It repeats 17 Å of Si and 14 Å of amorphous HfO₂, with no vacuum. The cell is a periodic stack of 17 Å of Si(001), at its own r²SCAN lattice in the plane, and 14 Å of amorphous HfO₂, of about 10.0 g/cm³. The channel's two faces have 24 Si–O and 4 Si–H bonds, and 2 Si–Si between their own atoms. The film has just enough oxygen to close every shell. The learned potentials NEP89 and PET-MAD melted the film and cooled it over about 160 ps, with restraints that kept the faces' chosen bonds, the layers and a small dipole, and kept it from crystallising. It was chosen from several such quenches for a clean gap and a weak field in the channel, in r²SCAN. r²SCAN made and undid 24 defects in it, to let it settle, and relaxed its atoms and its period. A real interface has many local structures, and this is only one model.", "method": "Plane-wave PAW DFT in our DFT code, with waves that fade out about a cutoff of 510 eV and end at 561, the one k-point (¼, ¼, ¼) and 0.01 eV of Gaussian smearing. A model of springs sketched routes for this step, with its possible partners and the sides from which they meet. A learned potential followed those, and proposed 4 routes. The meta-GGA r²SCAN took a single point at each one's top, and relaxed the ends of each, with all atoms free in a fixed lattice. It ran a climbing-image nudged elastic band of five inner images on 3 of them, and the one with about the lowest top is given, with a preference for the named bonds and for low ends. The screened hybrid HSE06 then relaxed that route's ends and band again. The values in the double range-separated hybrid HISS and the long-range corrected hybrid LC-ωPBE are single points on HSE06's structures. The values in r²SCAN+rVV10 and the GGA RPBE are single points on r²SCAN's structures. The periodic images of each stage's fitted dipole are removed by this study's own model of layered dielectrics. Every functional's start, top and end were solved with a search for lower electronic states. This is one step at one site of one model, and another mechanism can be lower. The energies have no vibrations, tunnelling or temperature.", "known_errors": "Against 10 measured activation energies of H₂'s reaction with dangling bonds and of the H's loss, with zero-point terms, HSE06 was 0.35 eV off on average (16% of their size). That missed our marks, but beat predicting no change between like cases. The others' mean misses were: HISS 0.36 eV (17%), r²SCAN 0.39 eV (18%). At the Si and Ge of a channel, its barriers counted from H₂ in the gas were on average 0.33 eV too low (21%), and its energies to free an H atom 0.48 eV too high (18%). Some of the measured barriers count from H₂ dissolved in the oxide, which could move that first error by 0.1 eV (6%) either way. Those are all in Si, SiGe, SiC or SiO₂, and no other material's, passivant's or step's energy was checked. In 162 cases drawn at random, a wider search from another seed found a top over 0.1 eV lower in r²SCAN for 11, by up to 1.05 eV (65% of its barrier). In 124 cases, VASP's r²SCAN barrier on the same structures differed by 0.01 eV on average (0.9%). A site alone was relaxed once from the clean stack's structure, with no search for lower forms. ", "notes": ["In HSE06 and r²SCAN the H that is given off ends bonded to Si6 and Hf169, and not as a free atom.", "In r²SCAN another route's start, with the reactants placed otherwise, lies 0.17 eV under this one's, so the barrier from there is that much higher."], "conventions": "The reaction energy is the end's less the start's. Each is this route's own local minimum, with the reactants or the products side by side, and their lowest form can lie well under it. Atoms keep their numbers in the clean stack, but for added ones and the site's own H, which follow those, and z runs across the layers. Each near atom is given in one periodic image, so a bond may cross the cell's edge. An IAO charge is an atom's charge in our DFT code's intrinsic atomic orbitals.", "bonds_in_HSE06": {"broken": ["Hf174–S238", "S238–H240"], "formed": ["Si6–S238", "Si6–H240", "Hf169–H240"]}, "barrier_eV": {"HSE06": 0.22, "HISS": 0.24, "LC-ωPBE": 0.2, "r²SCAN": 0.19, "r²SCAN+rVV10": 0.2, "RPBE": 0.17}, "reverse_barrier_eV": {"HSE06": 0.91, "HISS": 0.9, "LC-ωPBE": 0.83, "r²SCAN": 0.97, "r²SCAN+rVV10": 0.97, "RPBE": 1.01}, "reaction_energy_eV": {"HSE06": -0.7, "HISS": -0.67, "LC-ωPBE": -0.63, "r²SCAN": -0.78, "r²SCAN+rVV10": -0.77, "RPBE": -0.84}, "eV over the neutral dangling bond alone and H₂S in the gas": {"start": {"HSE06": 0.49, "HISS": 0.4, "LC-ωPBE": 0.41, "r²SCAN": 0.21, "r²SCAN+rVV10": -0.19, "RPBE": 1.19}, "top": {"HSE06": 0.71, "HISS": 0.63, "LC-ωPBE": 0.62, "r²SCAN": 0.4, "r²SCAN+rVV10": 0.01, "RPBE": 1.36}, "end": {"HSE06": -0.2, "HISS": -0.27, "LC-ωPBE": -0.21, "r²SCAN": -0.57, "r²SCAN+rVV10": -0.97, "RPBE": 0.35}}, "agreement_of_the_functionals": {"spread_of_the_barrier": "0.07 eV, or 32% of HSE06's barrier", "all_give_the_reaction_energy_one_sign": true}, "paths": {"HSE06": {"distance_along_it_angstrom": [0.0, 0.73, 1.38, 2.12, 2.82, 3.72, 4.26], "uncorrected_energy_eV": [0.0, 0.03, 0.22, 0.07, -0.5, -0.67, -0.69], "lengths_angstrom": {"Si6–S238": [3.24, 3.19, 3.01, 2.83, 2.23, 2.18, 2.18], "Si6–H240": [2.24, 2.12, 1.63, 1.53, 1.57, 1.6, 1.61], "Hf169–H240": [3.06, 3.16, 3.07, 2.54, 2.25, 2.14, 2.11], "Hf174–S238": [2.82, 2.82, 2.83, 2.91, 3.13, 3.35, 3.46], "S238–H240": [1.36, 1.37, 1.76, 2.4, 2.65, 2.78, 2.81]}}, "r²SCAN": {"distance_along_it_angstrom": [0.0, 0.78, 1.32, 1.92, 2.49, 3.1, 3.4], "uncorrected_energy_eV": [0.0, 0.19, 0.05, -0.32, -0.7, -0.77, -0.78], "lengths_angstrom": {"Si6–S238": [3.21, 3.02, 2.97, 2.48, 2.21, 2.19, 2.19], "Si6–H240": [2.18, 1.64, 1.53, 1.54, 1.59, 1.61, 1.61], "Hf169–H240": [3.04, 2.98, 2.6, 2.26, 2.15, 2.11, 2.1], "Hf174–S238": [2.82, 2.84, 2.86, 3.0, 3.19, 3.31, 3.38], "S238–H240": [1.37, 1.77, 2.32, 2.55, 2.76, 2.8, 2.81]}}}, "hydrogen's_vibrations_in_r²SCAN": {"moving_atoms_with_all_others_held": ["H240"], "harmonic_modes_per_cm": {"start": [450, 816, 2167], "top": ["711i", 613, 1327], "end": [639, 841, 1633]}, "zero_point_energy_to_add_eV": {"barrier": {"H": -0.093, "D": -0.065}, "reverse_barrier": {"H": -0.073, "D": -0.051}, "reaction_energy": {"H": -0.02, "D": -0.014}}}, "rates": {"about": "Estimates as (kT/h) exp(−barrier/kT), with any zero-point term above, and with no entropy or tunnelling. They are for atoms that already lie as at that end, so the supply of a reactant isn't in them. A barrier under 0.15 eV has none, nor has a path with no top between its ends, or an end that is held or that lies over a dip. The isotope ratio is from the harmonic partition functions of the modes above. An error of 0.1 eV is a factor of 18 at 125 °C, and of 6 at 400 °C.", "reverse at 125 °C": {"log10_per_second": {"HSE06": 2.3, "HISS": 2.5, "LC-ωPBE": 3.3, "r²SCAN": 1.6, "r²SCAN+rVV10": 1.6, "RPBE": 1.1}, "spread_in_decades": 2.2, "rate_over_that_with_D_for_every_moving_H": 2.0}, "reverse at 400 °C": {"log10_per_second": {"HSE06": 6.9, "HISS": 7.0, "LC-ωPBE": 7.5, "r²SCAN": 6.4, "r²SCAN+rVV10": 6.4, "RPBE": 6.1}, "spread_in_decades": 1.4, "rate_over_that_with_D_for_every_moving_H": 1.6}}, "electrons_in_HSE06": {"gap of Si, eV": 1.13, "start": {"iao_charges": {"S238": -0.06, "H239": 0.15, "H240": 0.07, "Si6": -0.12}, "hirshfeld_spins": {"Si6": 0.41, "S238": 0.09}, "localised orbitals over the valence edge of Si": [{"eV": -0.31, "spin": "up", "filling": 1.0, "largest_shares": {"Si6": 0.17, "H240": 0.07, "Si13": 0.05, "Si21": 0.04}}, {"eV": 0.9, "spin": "down", "filling": 0.0, "largest_shares": {"Si6": 0.29, "H240": 0.11, "Si13": 0.05, "Si7": 0.05}}]}, "top": {"iao_charges": {"S238": -0.12, "H239": 0.14, "H240": -0.04, "Si6": 0.04}, "hirshfeld_spins": {"S238": 0.48, "Si6": 0.18}, "localised orbitals over the valence edge of Si": [{"eV": -0.72, "spin": "up", "filling": 1.0, "largest_shares": {"S238": 0.17, "H240": 0.09, "Si6": 0.09, "Si7": 0.04}}, {"eV": 0.84, "spin": "down", "filling": 0.0, "largest_shares": {"S238": 0.32, "H240": 0.15, "Si6": 0.14, "Si7": 0.05}}]}, "end": {"iao_charges": {"S238": -0.25, "H239": 0.14, "H240": -0.22, "Si6": 0.22}, "hirshfeld_spins": {"Si14": 0.25, "Si6": 0.12, "Si7": 0.12, "S238": 0.05}, "localised orbitals over the valence edge of Si": [{"eV": 0.33, "spin": "down", "filling": 0.0, "largest_shares": {"Si14": 0.23, "Si6": 0.12, "Si7": 0.1, "H240": 0.06}}]}}, "ends_in_HSE06": {"start": [{"atom": "S238", "bonds_angstrom": {"H239": 1.346, "H240": 1.361, "Hf174": 2.819}, "bond_angles_degrees": [94.9, 97.9, 105.7]}, {"atom": "H239", "bonds_angstrom": {"S238": 1.346}}, {"atom": "H240", "bonds_angstrom": {"S238": 1.361}}, {"atom": "Si6", "bonds_angstrom": {"Si13": 2.313, "Si14": 2.347, "Si7": 2.38}, "bond_angles_degrees": [108.6, 114.5, 114.9]}], "end": [{"atom": "S238", "bonds_angstrom": {"H239": 1.35, "Si6": 2.178}, "bond_angles_degrees": [100.9]}, {"atom": "H239", "bonds_angstrom": {"S238": 1.35}}, {"atom": "H240", "bonds_angstrom": {"Si6": 1.607, "Hf169": 2.114}, "bond_angles_degrees": [146.2]}, {"atom": "Si6", "bonds_angstrom": {"H240": 1.607, "S238": 2.178, "Si13": 2.33, "Si7": 2.531, "Si14": 2.589}}]}, "near_atoms_in_HSE06_angstrom": {"start": {"H240": [0.45, -0.18, -0.38], "Si6": [-0.68, 0.3, 1.49], "S238": [1.8, -0.23, -0.52], "H239": [1.78, -1.11, -1.54], "O137": [0.19, 1.85, -2.34], "Hf169": [-1.99, -1.35, -1.8], "Si14": [1.28, 1.12, 2.5], "O225": [-0.49, -0.81, -3.03], "Si7": [-2.25, 2.08, 1.31], "O125": [-2.28, 2.47, -0.25], "Si13": [-1.5, -1.64, 2.44], "O152": [-0.66, -2.95, -1.9], "O121": [2.25, 2.84, -0.16], "Hf174": [2.5, 2.07, -1.99], "O123": [-3.19, -2.49, -0.41], "Hf147": [-1.77, 2.39, -2.17], "O158": [-2.85, 0.45, -2.22], "Si3": [2.87, 2.3, 1.22], "Si5": [-2.66, -3.15, 1.02], "O119": [2.62, -3.22, -0.58], "O155": [3.92, 0.45, -2.06], "O187": [2.18, 0.86, -3.7], "O118": [4.08, 1.26, 0.87], "O167": [2.22, -2.01, -3.21], "Hf223": [0.39, -2.65, -3.79], "Si1": [3.05, -3.4, 0.96], "Si21": [-2.81, -0.28, 3.86], "O120": [-4.86, 0.0, -0.28], "Hf212": [3.81, -0.68, -3.75], "Hf213": [3.22, -3.71, -2.42]}, "top, those over 0.1 Å from the start": {"H240": [0.0, 0.0, 0.0], "Si6": [-0.55, 0.31, 1.51], "S238": [1.69, -0.25, -0.44], "H239": [1.31, -1.12, -1.38], "Si14": [1.34, 1.17, 2.57], "Si13": [-1.38, -1.58, 2.55], "Hf174": [2.39, 2.02, -1.99], "O123": [-2.95, -2.25, -0.24], "O158": [-2.93, 0.44, -2.31], "Si5": [-2.51, -3.05, 1.12], "O155": [3.83, 0.4, -2.05]}, "end, those over 0.1 Å from the start": {"H240": [-1.59, -0.19, -0.05], "Si6": [-0.55, 0.06, 1.15], "S238": [1.21, -0.44, -0.03], "H239": [0.8, -1.56, -0.65], "O225": [-0.58, -0.77, -3.1], "Si7": [-2.12, 2.04, 1.29], "O121": [2.18, 2.71, -0.14], "Hf174": [2.41, 2.12, -2.03], "O158": [-2.94, 0.5, -2.36], "O155": [3.77, 0.49, -2.0], "Hf212": [3.72, -0.65, -3.72]}}, "other_routes_in_r²SCAN": ["Its top lies 0.27 eV under the given one's, and in it S238–H239 also breaks and O137–H239 also forms.", "Its top lies 0.08 eV over the given one's."], "run_times": ["r²SCAN relaxation in our DFT code (237 atoms): 120 s on 16 vCPUs (AMD EPYC).", "r²SCAN single point with a search for lower states in our DFT code, 5 runs (236 to 239 atoms): 243 to 448 s each on 16 vCPUs (AMD EPYC, AMD EPYC 9755, Intel Xeon, Intel Xeon 6975P-C).", "sketches of the reaction's routes from a model of springs: 5 s on 2 vCPUs (AMD EPYC).", "searches for saddles and their ends with a learned potential, and not DFT (239 atoms): 145 s on one shared H100.", "r²SCAN single point in our DFT code, 4 runs (239 atoms): 143 to 690 s each on 16 vCPUs (AMD EPYC, Intel Xeon).", "r²SCAN relaxation of a reaction's end in our DFT code, 9 runs (236 to 239 atoms): 210 to 1,130 s each on 16 vCPUs (AMD EPYC, Intel Xeon).", "r²SCAN elastic band in our DFT code, 3 runs (239 atoms): 2,683 to 7,926 s each on 32 vCPUs (AMD EPYC, Intel Xeon).", "HSE06 relaxation in our DFT code (237 atoms): 712 s on 16 vCPUs (AMD EPYC).", "HSE06 single point with a search for lower states in our DFT code (237 atoms): 1,194 s on 32 vCPUs (AMD EPYC).", "HSE06 relaxation of a reaction's end in our DFT code, 2 runs (239 atoms): 1,105 to 1,182 s each on 32 vCPUs (AMD EPYC, Intel Xeon).", "HSE06 elastic band in our DFT code (239 atoms): 372 s on one H100.", "HSE06 single point with a search for lower states in our DFT code, 3 runs (239 atoms): 56 to 58 s each on one H100.", "HSE06 relaxation of a reaction's end in our DFT code (236 atoms): 35 s on one H200.", "HSE06 single point with a search for lower states in our DFT code (236 atoms): 47 s on one H200.", "HISS single point with a search for lower states in our DFT code, 3 runs (239 atoms): 69 to 77 s each on one H100.", "HISS single point with a search for lower states in our DFT code (237 atoms): 1,365 s on 32 vCPUs (AMD EPYC).", "HISS single point with a search for lower states in our DFT code (236 atoms): 69 s on one H200.", "RPBE single point with a search for lower states in our DFT code, 5 runs (236 to 239 atoms): 175 to 394 s each on 16 vCPUs (AMD EPYC, Intel Xeon).", "r²SCAN+rVV10 single point with a search for lower states in our DFT code, 5 runs (236 to 239 atoms): 249 to 475 s each on 16 vCPUs (AMD EPYC, AMD EPYC 9755, Intel Xeon 6975P-C).", "LC-ωPBE single point with a search for lower states in our DFT code, 3 runs (239 atoms): 121 to 136 s each on one H100.", "LC-ωPBE single point with a search for lower states in our DFT code, 2 runs (236 to 237 atoms): 130 to 148 s each on one H200.", "r²SCAN displacements of hydrogen in our DFT code, 3 runs (239 atoms): 545 to 1,035 s each on 16 vCPUs (Intel Xeon)."]}